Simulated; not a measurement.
{"formula": "Ag2MnF6", "space_group": "P-3", "property": "refractive index and optical absorption", "method": {"name": "r²SCAN+U by independent particles, moved to HSE06's gap, without excitons, local fields, phonons or spin–orbit coupling", "program": "dft", "known_error": "We have no test on magnets, and in our tests on 54 other crystals with direct gaps over 1.2 eV, it missed the refractive index measured below the gap by 3% on average."}, "notes": ["In a magnet one shift for all transitions is crude, and those within an ion's own shell, which colour many such crystals, are missing.", "The onsets share the error of HSE06's gap. In our tests on 44 magnetic insulators of 3d metals, HSE06 missed the measured gap, mostly an edge of absorption, by 0.7 eV on average, and was usually too wide.", "The remaining notes are on the crystal's structure and ground state.", "In our tests on five chlorides and bromides, the gap in r²SCAN with a U was up to 1.5 eV too narrow. We have tested no fluoride, whose gap may be several eV too narrow.", "r²SCAN+U can choose the wrong magnetic order, or give one to a crystal that really has none."], "values": {"refractive_index_at_long_wavelengths": 1.93, "electronic_permittivity": 3.72, "refractive_index_at_589_nm": 2.07, "refractive_index_at_589_nm_by_polarisation": {"across c": 2.06, "along c": 2.09}, "birefringence_at_long_wavelengths": 0.023, "birefringence_at_589_nm": 0.036, "abbe_number": 6.4, "onset_of_direct_absorption_at_1_per_μm_eV": 2.94, "onset_above_band_gap_eV": 0.04, "onset_of_direct_absorption_at_10_per_μm_eV": 3.04, "direct_absorption_at_589_nm_per_μm": 0, "efficiency_of_an_ideal_solar_cell_0.5_μm_thick_by_direct_absorption_percent": 5.2}, "structure": {"cell": {"a": 5.402, "c": 4.648}, "sites": [["Ag", "2d", "1/3", "2/3", 0.3966], ["Mn", "1a", 0, 0, 0], ["F", "6g", 0.0691, 0.306, 0.7771]], "relaxed_in": "r²SCAN+U (U = 1.7 eV on Mn)", "starting_structure": "a calculated one, made by putting other elements into a structure from the Materials Project or the Crystallography Open Database and relaxing it with the learned potential PET-OMat"}, "ground_state": {"method": "r²SCAN+U", "program": "dft", "energy_above_hull_meV_per_atom": 0, "magnetic_order": "ferromagnetic", "kind_of_order_is_decided_in_this_method": false}, "notes_on_the_results": {"notes": ["Every transition is moved up by 1.27 eV, which makes the least direct gap 2.94 eV, as in HSE06. The band gap in HSE06 is 2.90 eV, and without phonons nothing is absorbed between the two.", "The transition across r²SCAN+U's least direct gap, at L, is weak: its Kane energy 2|p|²/m is 0.36 eV, as a mean over polarisations (0.46 across c and 0.17 along c). No transition at that point up to 3.0 eV higher has a mean Kane energy of 1 eV.", "The polarisations' onsets lie close together: their spread, from where one reaches 1 per μm to where all do, is 0.01 eV.", "Up to 10 eV, the mean ε₂, smoothed, has 5 peaks, of which the lowest in energy and the most prominent are 6.6 at 3.5 eV, 2.2 at 5.4 eV, 2.4 at 7.0 eV and 3.6 at 8.0 eV.", "Sunlight (AM1.5G) offers 2.4 mA/cm² above the band gap of 2.90 eV, of which a film 500 nm thick on a mirror, with no reflection at its front, absorbs 2.2. With only the radiative loss of a perfect absorber with that gap, a film's efficiency would be 5.2%.", "The remaining notes are on the crystal's structure and ground state.", "The crystal's relaxation began in space group C2/m with 9 atoms in the primitive cell, and didn't keep that symmetry, though it ended within 0.03 Å of some that it had lacked."]}, "run_times": {"this_property": ["HSE06 single point with band energies (9 atoms, 64 k-points, bands at 1 k-point, spin-polarised): 22 s on 16 vCPUs (AMD EPYC).", "r²SCAN+U single point with independent-particle optics, 2 runs (9 atoms, 336 k-points, spin-polarised): 35 s (1 k-point for the optics, 19 empty bands) and 4.2 min (32 empty bands) on 16 vCPUs (AMD EPYC).", "Together these used 82 vCPU-minutes."]}}